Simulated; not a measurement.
{"formula": "Ba3Zn11", "space_group": "Immm", "property": "electric field gradients and quadrupole couplings", "method": {"name": "r²SCAN", "program": "dft", "known_error": "In our tests on 74 crystals, 83 quadrupole couplings of various elements lay typically 10% from the measured ones, and within 25% four times in five, though small ones can be far off."}, "notes": ["The gradients are for atoms at rest. Vzz is the tensor's principal value of largest size. A coupling is the size of eQVzz/h, for the isotope's tabulated quadrupole moment Q (Stone, IAEA, INDC(NDS)-0833, 2021). A site's number counts its element's sites in the structure's order."], "caution": "Some of these results are doubtful; see the notes after them.", "values": {"sites": {"Ba1": {"Vzz_1e21_V_per_m2": 16.7, "asymmetry": 0.84, "isotope": "137Ba", "quadrupole_coupling_size_MHz": 95.2, "highest_NQR_line_MHz": 53.0}, "Ba2": {"Vzz_1e21_V_per_m2": 16.5, "asymmetry": 0.13, "isotope": "137Ba", "quadrupole_coupling_size_MHz": 94.0, "highest_NQR_line_MHz": 47.2}, "Zn1": {"Vzz_1e21_V_per_m2": 7.64, "asymmetry": 0.18, "Vzz_axis": "along a", "isotope": "67Zn", "quadrupole_coupling_size_MHz": 22.5, "highest_NQR_line_MHz": 6.71}, "Zn2": {"Vzz_1e21_V_per_m2": 7.12, "asymmetry": 0.11, "Vzz_axis": "along b", "isotope": "67Zn", "quadrupole_coupling_size_MHz": 21.0, "highest_NQR_line_MHz": 6.29}, "Zn3": {"Vzz_1e21_V_per_m2": 3.63, "asymmetry": 0.18, "Vzz_axis": "at 81° to its shortest bond (to Zn)", "isotope": "67Zn", "quadrupole_coupling_size_MHz": 10.7, "highest_NQR_line_MHz": 3.19}, "Zn4": {"Vzz_1e21_V_per_m2": -4.82, "asymmetry": 0.82, "Vzz_axis": "towards a neighbouring Zn", "isotope": "67Zn", "quadrupole_coupling_size_MHz": 14.2, "highest_NQR_line_MHz": 3.87}}}, "structure": {"cell": {"a": 4.397, "b": 11.41, "c": 12.592}, "sites": [["Ba", "2a", 0, 0, 0], ["Ba", "4i", 0, 0, 0.2986], ["Zn", "2d", 0.5, 0, 0.5], ["Zn", "4h", 0, 0.2406, 0.5], ["Zn", "8l", 0, 0.2928, 0.1035], ["Zn", "8l", 0, 0.2997, 0.3082]], "relaxed_in": "r²SCAN", "starting_structure": "a calculated one from the Alexandria database"}, "ground_state": {"method": "r²SCAN", "program": "dft", "energy_above_hull_meV_per_atom": 62, "magnetic_order": "none"}, "notes_on_the_results": {"notes": ["At Ba1 and Ba2, a coarser mesh of k-points may change the gradient by up to a quarter, or by 0.04 × 10²¹ V/m² where it is small.", "Where the asymmetry is near 1, Vzz's sign and axis say little."]}, "run_times": {"this_property": ["r²SCAN single point with electric field gradients, 2 runs (14 atoms): 22 s (288 k-points) and 36 s (640 k-points) on 16 vCPUs (Intel Xeon)."]}}